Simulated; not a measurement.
{"formula": "Mg2ZnMoN4", "space_group": "I-42m", "property": "surface energy and band edges", "of": {"face": "(1 1 2)", "terminations": ["N, with Mg2ZnMo at 1.86 Å beneath it as cut", "3 N, with Mg2ZnMo at 0.62 Å beneath it as cut"]}, "method": {"name": "r²SCAN on a slab, with HSE06 for the band edges that are marked so", "program": "dft", "known_error": "In our tests on ten faces, ionisation energies were on average 0.4 eV off in HSE06 and 0.8 in r²SCAN, and up to 1.1 and 1.7 too low (MgO), and seven faces' affinities 0.3 and 0.4 eV off on average, and up to 0.9 and 1.2; the surface energy is untested."}, "notes": ["The band edges are the crystal's own, and leave out the face's states in the gap, which either side may hold.", "The cut parts a slightly buckled plane of atoms, and a face that ends in the whole plane can have very different values.", "The cut breaks 10.7 Mg–N (2.07 Å) and 5.3 Zn–N (2.06 Å) bonds per nm², for the two new faces together.", "The slab's two sides differ, so its energy and stress are their means, and any pair of numbers is in the order of the terminations.", "The slab is bare and stoichiometric. A learned potential (PET-OMat) chose its cut and starting positions, from which r²SCAN relaxed it, with its middle held. A reconstruction may have been missed.", "The remaining notes are on the crystal's structure and ground state.", "The gap in r²SCAN is typically 20 to 30% too narrow, by our tests."], "structure": {"cell": {"a": 4.641, "c": 9.326}, "sites": [["Mg", "4d", 0, 0.5, 0.25], ["Zn", "2a", 0, 0, 0], ["Mo", "2b", 0, 0, 0.5], ["N", "8i", 0.2316, 0.2316, 0.3846]], "relaxed_in": "r²SCAN", "starting_structure": "a calculated one from the Alexandria database", "slab": {"atoms": 48, "thickness_A": 16.1, "surface_cell": {"a": 5.7, "b": 6.56, "gamma": 90.0}}}, "values": {"mean_surface_energy_J_per_m2": 1.59, "ionisation_energy_eV": [6.68, 6.37], "electron_affinity_eV": [4.71, 4.41], "ionisation_energy_hse06_eV": [7.19, 6.9], "electron_affinity_hse06_eV": [4.43, 4.15], "filled_surface_states_above_valence_top_eV": 0.52, "mean_tensile_surface_stress_averaged_over_directions_N_per_m": -1.5, "outer_atoms_move_out_from_slab_middle_A": [{"N": -0.16}, {"N": -0.07}]}, "ground_state": {"method": "r²SCAN", "program": "dft", "energy_above_hull_meV_per_atom": 34, "magnetic_order": "none"}, "run_times": {"this_property": ["The learned potential PET-OMat, first guess at the structure, which DFT may not use (8 atoms): 11 s on 4 vCPUs (Intel Xeon).", "The learned potential PET-OMat, screening and relaxations of candidate slabs, 3 runs (at most 128 atoms): from 59 s (1 face) to 6.2 min (13 faces) on 16 vCPUs, summing to 8.7 min.", "r²SCAN single point, 8 runs (cell with vacuum): from 13 s (48 atoms, 6 k-points) to 2.3 min (80 atoms, 12 k-points) on 16 vCPUs (Intel Xeon), summing to 6.1 min.", "r²SCAN single point, 6 runs: from 13 s (8 atoms, 128 k-points) to 78 s (32 atoms, 16 k-points, cell with vacuum) on 4 vCPUs (Intel Xeon), summing to 3.3 min.", "r²SCAN relaxation in a fixed cell, 6 runs (cell with vacuum): from 14 s (32 atoms, 9 k-points, 5 steps) to 53 s (48 atoms, 9 k-points, 6 steps) on 16 vCPUs (Intel Xeon), summing to 2.8 min.", "r²SCAN single point with band energies, 3 runs (cell with vacuum): from 80 s (48 atoms, 16 k-points, bands at 38 k-points) to 2.6 min (80 atoms, 12 k-points, bands at 29 k-points) on 16 vCPUs (Intel Xeon), summing to 5.4 min.", "r²SCAN single point with band energies, 2 runs (8 atoms, bands at 1 k-point): 6 s (75 k-points) and 7 s (5×5×5 k-mesh) on 4 vCPUs (Intel Xeon).", "HSE06 single point with band energies (8 atoms, 5×5×5 k-mesh, bands at 3 k-points): 17 s on 16 vCPUs (Intel Xeon).", "HSE06 single point, 3 runs (cell with vacuum): from 60 s (48 atoms, 6 k-points) to 95 s (32 atoms, 9 k-points) on 16 vCPUs (Intel Xeon), summing to 3.7 min.", "Together these used 7.4 vCPU-hours.", "These runs were for 3 cuts of its faces together."]}}